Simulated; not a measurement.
{"molecule": "ScCl2(NEt2)", "what": "How dichloro(diethylamido)scandium ionises, takes up an electron and breaks into ions, in the gas", "formula": "C4H10Cl2NSc", "ligands": {"NEt2": "diethylamido"}, "about": "Each species is calculated as one molecule in vacuum, in its lowest form found. Molecules are chosen to fill series, and some have never been made.", "note": "ScCl2(NEt2) has 1 further Sc–C contact at a bonding distance (2.62 Å).", "series": ["The ions of MCl2(NEt2), in the gas", "The ions of ScCl2X, in the gas", "Ions by the loss of Cl from MCl2(NEt2), in the gas", "Ions by the loss of Cl from ScCl2X, in the gas", "Ions by the loss of NEt2 from MCl2(NEt2), in the gas", "Ions by the loss of X from ScCl2X, in the gas"], "method": {"program": "PySCF 2.15.1, with density fitting. Our own code converges most of its orbitals, by direct minimisation, moves the atoms, and does some of its sums in a faster order.", "structures": "Relaxed in ωB97X-D3(BJ) and def2-TZVP (def2-SVP on C and H past 12 atoms), with core potentials beyond Kr, and with diffuse s and p functions for an anion. Differences of its forces gave the harmonic vibrations. Hirshfeld's charges and spins rest on spherical, spin-restricted Hartree–Fock atoms in their ground configurations, with fractional fillings.", "search": "A neutral's shapes, conformers and spins were searched with the learned potential OrbMol-v2, and then with DFT. Each ion was relaxed in its likely spins, first in def2-SVP, from the neutral's structure, from forms that the potential proposed and, with up to 8 atoms, from stretched and bent ones. It's the lowest form that any start reached, even if its bonds changed. Other isomers weren't searched for, and may lie lower.", "energies": "Differences of single points on those structures, with all electrons and scalar relativity (X2C), in x2c-TZVPPall with diffuse s, p and d functions (on H, x2c-TZVPall with a diffuse s). Each electronic state is the lowest found in ωB97X-D3(BJ), and the other methods start from it. Open shells are unrestricted, and so is a singlet where that was found to lower it. The main method is ωB97M-V, whose VV10 term is added after convergence, and B2GP-PLYP is a double hybrid. Each species has the spin that is lowest in ωB97M-V, unless all three other functionals put another lower. PBE0, and r²SCAN more so, tend to spread a hole or an extra electron too widely, which makes such ions too stable. An anion counts only if it holds its electron, in ωB97M-V and at its own structure, since the energy of one that doesn't depends on the basis.", "CCSD(T)": "On BHandHLYP's determinant of the same state, in x2c-QZVPPall with diffuse s to f functions (on H, x2c-TZVPPall with diffuse s and p). The empty orbitals are cut to the natural ones with fillings over about 10⁻⁴, and MP2 adds the rest. The valence is correlated, with the outer core of groups 1 to 12 and the filled d shell of groups 13 and 14. It isn't extrapolated to a complete basis.", "shared_terms": "Every method's value includes the same spin–orbit shift, from two-component X2C with Boettger's screening, in a split-valence basis, with 30% exact and 70% non-collinear Slater exchange, whose spin part is scaled where a transition metal's spin would otherwise change. In tests that scaling itself lowered a state by up to 0.14 eV (2% of an ionisation energy), and which states had it isn't recorded. The shift can also miss much of a degenerate level's lowering, which matters most in small radicals of heavy metals. Adiabatic values and thresholds are for 0 K, with the same unscaled zero-point energies. Vertical ones have none. An affinity is positive where the anion lies below the neutral.", "neutrals_whose_search_was_refined_in_PBE0-D3(BJ)_in_dft": ["ScCl2(NEt2)", "ScCl2", "NEt2"]}, "checks_against_measurements": ["On 24 measured vertical ionisation energies of transition metals' compounds (d⁰ and d¹⁰ halides and oxides, metallocenes and two carbonyls), ωB97M-V is off by a mean of 0.22 eV (2.3%), which passes the limit of 5% that was set beforehand, as do its trends. It had no case like this one, so this counts as unchecked.", "On 23 measured adiabatic ionisation energies of transition metals' compounds (small oxides, carbonyls, Cp compounds and three monofluorides), ωB97M-V is off by a mean of 0.22 eV (2.9%), which passes the limit of 5% that was set beforehand, as do its trends. It had no case like this one, so this counts as unchecked.", "On 36 measured adiabatic electron affinities of transition metals' compounds (mostly oxides and carbonyls, with only two halides), ωB97M-V is off by a mean of 0.20 eV (9.8%), which passes the limit of 12% that was set beforehand, as do its trends. It had no case like this one, so this counts as unchecked.", "On 14 measured vertical detachment energies (two thirds of them of metal halides' closed-shell anions), ωB97M-V is off by a mean of 0.13 eV (2.7%), but that is too few to judge. It gave no value for 1 more. Its mean signed error is -2.0%, and its largest is 0.22 eV. Its differences between related molecules are 17% off, and 5 of the 5 that are clearly not zero have the right sign. The other methods' mean errors are PBE0-D3(BJ) 11.1% on 14, r²SCAN-D4 15.0% on 14, B2GP-PLYP-D3(BJ) 5.4% on 14, CCSD(T) 1.2% on 14.", "On 16 measured thresholds of dissociative ionisation (of halomethanes, three hydrides and three carbonyls), ωB97M-V is off by a mean of 0.25 eV (2.1%), which passes the limit of 3% that was set beforehand, as do its trends. It had no case like this one, so this counts as unchecked.", "Vertical affinities and the other thresholds have no check of their own."], "check_of_the_search": "120 of these molecules, of up to 25 atoms, were drawn at random and calculated again from other starts, with twice the search. Of 63 main-group ones, 59 kept their ionisation energies and adiabatic affinity within 0.05 eV (about 0.5% of an ionisation energy), and in 1 a value changed by over 0.2 eV or only one search found the ion. Of 57 with a transition metal, 54 kept their ionisation energies and adiabatic affinity within 0.05 eV (about 0.5% of an ionisation energy), and in none a value changed by over 0.2 eV or only one search found the ion.", "check_in_a_second_code": "Psi4 1.11 repeated ωB97M-V's single points for 56 small molecules drawn at random, from its own first guess and with no search for the electronic state. Of 99 adiabatic ionisation energies and affinities, 88 agree within 0.02 eV (about 0.2% of an ionisation energy, or 1% of an affinity), and 9 differ by over 0.1 eV. In 8 of those Psi4's total energies are the higher, as they would be if it stopped in a higher state. The median difference is 0.3 meV. ", "doubts": ["Some of these results are doubtful; see the notes after them."], "ionisation": {"vertical_ionisation_energy": {"eV": {"ωB97M-V": 8.37, "PBE0-D3(BJ)": 8.2, "r²SCAN-D4": 8.09, "B2GP-PLYP-D3(BJ)": 8.39, "CCSD(T)": 8.49}, "agreement": "They agree on its sign, and span 0.40 eV (5% of ωB97M-V's).", "of_which_eV": {"spin–orbit": 0.0}}, "adiabatic_ionisation_energy": {"eV": {"ωB97M-V": 7.82, "PBE0-D3(BJ)": 7.69, "r²SCAN-D4": 7.61, "B2GP-PLYP-D3(BJ)": 7.85, "CCSD(T)": 7.95}, "agreement": "They agree on its sign, and span 0.34 eV (4% of ωB97M-V's).", "of_which_eV": {"zero-point": -0.04, "spin–orbit": 0.0}}, "the_ion's_relaxation_from_the_neutral's_structure_in_ωB97M-V_eV": -0.51, "the_orbital_that_is_emptied_in_ωB97M-V": {"percent_on": {"N 2p": 67, "H 1s": 17, "Sc 3d": 5, "Cl 3p": 4}, "rms_radius_Å": 1.6, "without_that_electron_it_is_a": "doublet"}}, "attachment": {"vertical_electron_affinity": {"eV": {"ωB97M-V": 0.28, "PBE0-D3(BJ)": 0.36, "r²SCAN-D4": 0.4, "B2GP-PLYP-D3(BJ)": 0.14, "CCSD(T)": 0.17}, "agreement": "They agree on its sign, and span 0.26 eV (93% of ωB97M-V's).", "of_which_eV": {"spin–orbit": 0.0}}, "adiabatic_electron_affinity": {"eV": {"ωB97M-V": 1.12, "PBE0-D3(BJ)": 1.09, "r²SCAN-D4": 1.12, "B2GP-PLYP-D3(BJ)": 0.97, "CCSD(T)": 0.96}, "agreement": "They agree on its sign, and span 0.16 eV (14% of ωB97M-V's).", "of_which_eV": {"zero-point": 0.05, "spin–orbit": 0.0}}, "anion's_vertical_detachment_energy": {"eV": {"ωB97M-V": 1.37, "PBE0-D3(BJ)": 1.36, "r²SCAN-D4": 1.34, "B2GP-PLYP-D3(BJ)": 1.24, "CCSD(T)": 1.26}, "agreement": "They agree on its sign, and span 0.13 eV (9% of ωB97M-V's).", "of_which_eV": {"spin–orbit": 0.0}}, "the_ion's_relaxation_from_the_neutral's_structure_in_ωB97M-V_eV": -0.79, "the_extra_electron's_orbital_in_the_relaxed_anion_in_ωB97M-V": {"percent_on": {"Sc 3d": 59, "Sc 4s": 27, "beyond the free atoms' filled and partly filled shells": 14}, "rms_radius_Å": 1.7, "without_that_electron_it_is_a": "singlet"}}, "breaking": {"a_threshold_is": "The least energy that an electron has to bring, for two parts at rest in their lowest forms. An ion can appear later than that, since no barrier or rate of breaking is calculated, and attachment happens only at the molecule's resonances, which aren't calculated either. A negative threshold means that the step gives out energy. To break a bond into neutrals or an ion pair, an electron usually has to excite the molecule first, which can take several eV more than the energy given. Only the breaks that are listed were calculated, and another, such as one within a ligand or the loss of H2 or HX, may need less.", "breaks": [{"parts": [{"species": "ScCl(NEt2)", "name": "chloro(diethylamido)scandium", "spins": {"ScCl(NEt2)": "doublet", "ScCl(NEt2)⁺": "singlet", "ScCl(NEt2)⁻": "singlet"}, "in_ωB97M-V_eV": {"adiabatic ionisation energy": 5.73, "adiabatic electron affinity, to ScCl(NEt2)⁻ (rearranged)": 0.85}, "notes": ["ScCl(NEt2) has 1 further Sc–C contact at a bonding distance (2.55 Å).", "ScCl(NEt2)⁻ has 1 stretched or broken Sc–C bond (3.46 Å).", "In the search's def2-SVP, the lowest form with the neutral's bonds is a singlet 0.1 eV higher, which may not be a minimum."]}, {"species": "Cl", "name": "chlorine atom", "spins": {"Cl": "doublet", "Cl⁺": "triplet", "Cl⁻": "singlet"}, "in_ωB97M-V_eV": {"adiabatic ionisation energy": 12.99, "adiabatic electron affinity": 3.59}}], "thresholds": [{"bond dissociation energy at 0 K": "ScCl2(NEt2) → ScCl(NEt2) + Cl", "eV": {"ωB97M-V": 5.3, "PBE0-D3(BJ)": 5.25, "r²SCAN-D4": 5.3, "B2GP-PLYP-D3(BJ)": 5.42, "CCSD(T)": 5.46}, "agreement": "They agree on its sign, and span 0.21 eV (4% of ωB97M-V's).", "of_which_eV": {"zero-point": -0.04, "spin–orbit": -0.04}}, {"dissociative ionisation": "e⁻ + ScCl2(NEt2) → ScCl(NEt2)⁺ + Cl + 2 e⁻", "eV": {"ωB97M-V": 11.04, "PBE0-D3(BJ)": 10.96, "r²SCAN-D4": 10.98, "B2GP-PLYP-D3(BJ)": 11.05, "CCSD(T)": 11.12}, "agreement": "They agree on its sign, and span 0.16 eV (1% of ωB97M-V's).", "of_which_eV": {"zero-point": -0.01, "spin–orbit": -0.04}, "dissociation_energy_of_ScCl2(NEt2)⁺_into_these_in_ωB97M-V_eV": 3.22}, {"dissociative ionisation": "e⁻ + ScCl2(NEt2) → ScCl(NEt2) + Cl⁺ + 2 e⁻", "eV": {"ωB97M-V": 18.29, "PBE0-D3(BJ)": 18.23, "r²SCAN-D4": 18.33, "B2GP-PLYP-D3(BJ)": 18.3, "CCSD(T)": 18.36}, "agreement": "They agree on its sign, and span 0.13 eV (1% of ωB97M-V's).", "of_which_eV": {"zero-point": -0.04, "spin–orbit": -0.01}, "dissociation_energy_of_ScCl2(NEt2)⁺_into_these_in_ωB97M-V_eV": 10.47}, {"dissociative attachment": "e⁻ + ScCl2(NEt2) → ScCl(NEt2)⁻ (rearranged) + Cl", "eV": {"ωB97M-V": 4.46, "PBE0-D3(BJ)": 4.48, "r²SCAN-D4": 4.53, "B2GP-PLYP-D3(BJ)": 4.55, "CCSD(T)": 4.46}, "agreement": "They agree on its sign, and span 0.09 eV (2% of ωB97M-V's).", "of_which_eV": {"zero-point": -0.07, "spin–orbit": -0.04}, "dissociation_energy_of_ScCl2(NEt2)⁻_into_these_in_ωB97M-V_eV": 5.58}, {"dissociative attachment": "e⁻ + ScCl2(NEt2) → ScCl(NEt2) + Cl⁻", "eV": {"ωB97M-V": 1.72, "PBE0-D3(BJ)": 1.73, "r²SCAN-D4": 1.73, "B2GP-PLYP-D3(BJ)": 1.91, "CCSD(T)": 1.93}, "agreement": "They agree on its sign, and span 0.21 eV (12% of ωB97M-V's).", "of_which_eV": {"zero-point": -0.04, "spin–orbit": 0.0}, "dissociation_energy_of_ScCl2(NEt2)⁻_into_these_in_ωB97M-V_eV": 2.84}, {"ion pair": "e⁻ + ScCl2(NEt2) → ScCl(NEt2)⁺ + Cl⁻ + e⁻", "eV": {"ωB97M-V": 7.45, "PBE0-D3(BJ)": 7.44, "r²SCAN-D4": 7.41, "B2GP-PLYP-D3(BJ)": 7.54, "CCSD(T)": 7.6}, "agreement": "They agree on its sign, and span 0.19 eV (3% of ωB97M-V's).", "of_which_eV": {"zero-point": -0.01, "spin–orbit": 0.0}}]}, {"parts": [{"species": "ScCl2", "name": "scandium dichloride", "spins": {"ScCl2": "doublet", "ScCl2⁺": "singlet", "ScCl2⁻": "singlet"}, "in_ωB97M-V_eV": {"adiabatic ionisation energy": 7.17, "adiabatic electron affinity": 1.57}}, {"species": "NEt2", "name": "diethylaminyl radical", "spins": {"NEt2": "doublet", "NEt2⁺": "singlet", "NEt2⁻": "singlet"}, "in_ωB97M-V_eV": {"adiabatic ionisation energy, to NEt2⁺ (rearranged)": 5.09, "adiabatic electron affinity": 0.66}, "notes": ["NEt2⁺ has 1 stretched or broken C–H bond (1.97 Å) and 1 new N–H contact at a bonding distance (1.02 Å).", "In the search's def2-SVP, the lowest form with the neutral's bonds is a triplet 3.6 eV higher, which may not be a minimum."]}], "thresholds": [{"bond dissociation energy at 0 K": "ScCl2(NEt2) → ScCl2 + NEt2", "eV": {"ωB97M-V": 3.81, "PBE0-D3(BJ)": 3.88, "r²SCAN-D4": 3.8, "B2GP-PLYP-D3(BJ)": 4.14, "CCSD(T)": 4.39}, "agreement": "They agree on its sign, and span 0.59 eV (15% of ωB97M-V's).", "of_which_eV": {"zero-point": -0.11, "spin–orbit": 0.0}}, {"dissociative ionisation": "e⁻ + ScCl2(NEt2) → ScCl2⁺ + NEt2 + 2 e⁻", "eV": {"ωB97M-V": 10.98, "PBE0-D3(BJ)": 10.89, "r²SCAN-D4": 10.74, "B2GP-PLYP-D3(BJ)": 11.16, "CCSD(T)": 11.31}, "agreement": "They agree on its sign, and span 0.57 eV (5% of ωB97M-V's).", "of_which_eV": {"zero-point": -0.09, "spin–orbit": 0.0}, "dissociation_energy_of_ScCl2(NEt2)⁺_into_these_in_ωB97M-V_eV": 3.16}, {"dissociative ionisation": "e⁻ + ScCl2(NEt2) → ScCl2 + NEt2⁺ (rearranged) + 2 e⁻", "eV": {"ωB97M-V": 8.9, "PBE0-D3(BJ)": 9.05, "r²SCAN-D4": 9.06, "B2GP-PLYP-D3(BJ)": 9.21, "CCSD(T)": 9.51}, "agreement": "They agree on its sign, and span 0.61 eV (7% of ωB97M-V's).", "of_which_eV": {"zero-point": 0.01, "spin–orbit": 0.0}, "dissociation_energy_of_ScCl2(NEt2)⁺_into_these_in_ωB97M-V_eV": 1.08}, {"dissociative attachment": "e⁻ + ScCl2(NEt2) → ScCl2⁻ + NEt2", "eV": {"ωB97M-V": 2.24, "PBE0-D3(BJ)": 2.38, "r²SCAN-D4": 2.36, "B2GP-PLYP-D3(BJ)": 2.52, "CCSD(T)": 2.63}, "agreement": "They agree on its sign, and span 0.39 eV (17% of ωB97M-V's).", "of_which_eV": {"zero-point": -0.12, "spin–orbit": 0.0}, "dissociation_energy_of_ScCl2(NEt2)⁻_into_these_in_ωB97M-V_eV": 3.36}, {"dissociative attachment": "e⁻ + ScCl2(NEt2) → ScCl2 + NEt2⁻", "eV": {"ωB97M-V": 3.15, "PBE0-D3(BJ)": 3.3, "r²SCAN-D4": 3.2, "B2GP-PLYP-D3(BJ)": 3.48, "CCSD(T)": 3.66}, "agreement": "They agree on its sign, and span 0.51 eV (16% of ωB97M-V's).", "of_which_eV": {"zero-point": -0.19, "spin–orbit": 0.0}, "dissociation_energy_of_ScCl2(NEt2)⁻_into_these_in_ωB97M-V_eV": 4.27}, {"ion pair": "e⁻ + ScCl2(NEt2) → ScCl2⁻ + NEt2⁺ (rearranged) + e⁻", "eV": {"ωB97M-V": 7.34, "PBE0-D3(BJ)": 7.55, "r²SCAN-D4": 7.62, "B2GP-PLYP-D3(BJ)": 7.58, "CCSD(T)": 7.75}, "agreement": "They agree on its sign, and span 0.41 eV (6% of ωB97M-V's).", "of_which_eV": {"zero-point": 0.01, "spin–orbit": 0.0}}]}], "notes": ["In ωB97M-V the lowest dissociative ionisation here is e⁻ + ScCl2(NEt2) → ScCl2 + NEt2⁺ (rearranged) + 2 e⁻, at 8.90 eV. It's the lowest in the other methods too.", "Of the thresholds given, the lowest whose ion keeps its own bonds is e⁻ + ScCl2(NEt2) → ScCl2⁺ + NEt2 + 2 e⁻, at 10.98 eV.", "In ωB97M-V the lowest dissociative attachment here is e⁻ + ScCl2(NEt2) → ScCl(NEt2) + Cl⁻, at 1.72 eV. It's the lowest in the other methods too."]}, "structures": [{"species": "ScCl2(NEt2)", "spin": "singlet", "in_ωB97X-D3(BJ)": {"parts": [{"part": "Sc", "count": 1, "Hirshfeld_charge_e": 0.54}, {"part": "Cl", "count": 2, "distances_Å": {"Sc–Cl": 2.318}, "Hirshfeld_charge_e": -0.3}, {"part": "NEt2", "count": 1, "distances_Å": {"Sc–N": 1.94}, "Hirshfeld_charge_e": 0.06}], "angles_degrees": {"Cl–Sc–Cl": [124], "Cl–Sc–N": [117]}, "zero_point_energy_eV": 3.847, "atoms_Å": "Sc 0.000 0.000 0.000; Cl -0.505 0.018 -2.262; Cl 0.169 1.904 1.312; C -2.532 -1.565 1.237; C -1.277 -2.398 1.480; N -0.143 -1.698 0.927; C 1.164 -2.306 1.045; C 2.191 -1.380 0.378; H -2.443 -0.578 1.726; H -2.694 -1.415 0.154; H -3.435 -2.048 1.639; H -1.142 -2.569 2.567; H -1.389 -3.396 1.012; H 1.199 -3.297 0.552; H 1.451 -2.458 2.104; H 1.984 -1.250 -0.707; H 2.246 -0.392 0.883; H 3.212 -1.780 0.425"}}, {"species": "ScCl2(NEt2)⁺", "spin": "doublet", "⟨S²⟩_in_ωB97M-V": 0.75, "starts_relaxed": {"by the learned potential": 30, "by DFT": 2}, "in_ωB97X-D3(BJ)": {"parts": [{"part": "Sc", "count": 1, "Hirshfeld_charge_e": 0.66, "Hirshfeld_spin": 0.03}, {"part": "Cl", "count": 2, "distances_Å": {"Sc–Cl": 2.236}, "Hirshfeld_charge_e": -0.17, "Hirshfeld_spin": 0.01}, {"part": "NEt2", "count": 1, "distances_Å": {"Sc–N": 2.156}, "Hirshfeld_charge_e": 0.69, "Hirshfeld_spin": 0.94}], "angles_degrees": {"Cl–Sc–Cl": [129], "Cl–Sc–N": [111, 112]}, "zero_point_energy_eV": 3.811, "atoms_Å": "Sc 0.000 0.000 0.000; Cl -0.689 -0.166 -2.121; Cl -0.162 1.747 1.387; C -2.629 -1.676 1.354; C -1.387 -2.526 1.576; N -0.227 -1.874 1.042; C 1.080 -2.473 1.147; C 2.099 -1.539 0.489; H -2.537 -0.704 1.867; H -2.806 -1.511 0.278; H -3.522 -2.176 1.758; H -1.203 -2.735 2.649; H -1.469 -3.523 1.095; H 1.069 -3.467 0.662; H 1.319 -2.648 2.213; H 1.906 -1.415 -0.599; H 2.162 -0.560 1.014; H 3.121 -1.938 0.537"}}, {"species": "ScCl2(NEt2)⁻", "spin": "doublet", "⟨S²⟩_in_ωB97M-V": 0.75, "starts_relaxed": {"by the learned potential": 30, "by DFT": 3}, "in_ωB97X-D3(BJ)": {"parts": [{"part": "Sc", "count": 1, "Hirshfeld_charge_e": 0.21, "Hirshfeld_spin": 0.91}, {"part": "Cl", "count": 2, "distances_Å": {"Sc–Cl": 2.417}, "Hirshfeld_charge_e": -0.4, "Hirshfeld_spin": 0.02}, {"part": "NEt2", "count": 1, "distances_Å": {"Sc–N": 2.051}, "Hirshfeld_charge_e": -0.4, "Hirshfeld_spin": 0.05}], "angles_degrees": {"Cl–Sc–Cl": [123], "Cl–Sc–N": [115, 122]}, "zero_point_energy_eV": 3.8, "atoms_Å": "Sc 0.000 0.000 0.000; Cl 0.806 -1.856 1.322; Cl -0.694 2.116 0.955; C -0.401 2.066 -3.319; C -1.011 0.847 -2.612; N -0.051 -0.081 -2.049; C 0.649 -0.856 -3.040; C 1.558 -1.899 -2.396; H -1.188 2.737 -3.708; H 0.220 2.636 -2.609; H 0.236 1.768 -4.168; H -1.662 1.224 -1.800; H -1.694 0.324 -3.323; H 1.270 -0.221 -3.712; H -0.073 -1.375 -3.715; H 2.096 -2.488 -3.158; H 0.979 -2.590 -1.763; H 2.307 -1.415 -1.746"}}], "notes_on_the_results": {"doubts": ["ωB97M-V is 0.60 eV from CCSD(T) for e⁻ + ScCl2(NEt2) → ScCl2 + NEt2⁺ (rearranged) + 2 e⁻ (and over 0.35 eV for 4 more thresholds), so the main value is unsure.", "In the reference determinant of CCSD(T), ScCl(NEt2)⁻ is a mixture of spins (⟨S²⟩ is 0.51, against 0.00 for a pure singlet), which makes CCSD(T) less sure.", "In the reference determinant of CCSD(T), ScCl2⁻ is a mixture of spins (⟨S²⟩ is 0.34, against 0.00 for a pure singlet), which makes CCSD(T) less sure."]}, "run_times": ["ωB97X-D3(BJ) relaxations of a neutral species, with its vibrations, and its single points in four functionals and with spin–orbit coupling, and its ions at that structure, its Hartree–Fock orbitals and its dipole in small fields, in PySCF, 2 runs (17 to 18 atoms): 1,380 to 1,977 s each on 8 vCPUs (AMD EPYC).", "CCSD(T) in a quadruple-zeta basis, in PySCF, 10 runs (17 to 18 atoms): 533 to 15,097 s each on 32 vCPUs (AMD EPYC, Intel Xeon).", "CCSD(T) in a quadruple-zeta basis, in PySCF, with no result as it ran out of memory, 2 runs: 3,614 to 7,691 s each on 32 vCPUs (AMD EPYC).", "CCSD(T) in a quadruple-zeta basis, in PySCF, 2 runs (18 atoms): 14,475 to 20,069 s each on 60 vCPUs (AMD EPYC).", "search over the ions' shapes, conformers and spins, with the learned potential OrbMol-v2, 4 runs (3 to 18 atoms): 20 to 168 s each on 4 vCPUs (AMD EPYC).", "ωB97X-D3(BJ) relaxations of a cation, with its vibrations, and its single points in four functionals and with spin–orbit coupling, in PySCF, 2 runs (17 to 18 atoms): 913 to 918 s each on 8 vCPUs (AMD EPYC).", "ωB97X-D3(BJ) relaxations of an anion, with its vibrations, and its single points in four functionals and with spin–orbit coupling, in PySCF, 2 runs (17 to 18 atoms): 2,282 to 2,363 s each on 8 vCPUs (AMD EPYC).", "search over shapes, conformers and spins, with the learned potential OrbMol-v2 (17 atoms): 36 s on 4 vCPUs (AMD EPYC).", "ωB97X-D3(BJ) relaxations of a neutral species, with its vibrations, and its single points in four functionals and with spin–orbit coupling, and its ions at that structure, its Hartree–Fock orbitals and its dipole in small fields, in PySCF, 3 runs (1 to 15 atoms): 20 to 705 s each on 4 vCPUs (AMD EPYC).", "CCSD(T) in a quadruple-zeta basis, in PySCF, 3 runs (1 atoms): 6 to 10 s each on 4 vCPUs (AMD EPYC).", "ωB97X-D3(BJ) relaxations of a cation, with its vibrations, and its single points in four functionals and with spin–orbit coupling, in PySCF, 3 runs (1 to 15 atoms): 14 to 371 s each on 4 vCPUs (AMD EPYC).", "ωB97X-D3(BJ) relaxations of an anion, with its vibrations, and its single points in four functionals and with spin–orbit coupling, in PySCF, 3 runs (1 to 15 atoms): 13 to 475 s each on 4 vCPUs (AMD EPYC).", "CCSD(T) in a quadruple-zeta basis, in PySCF, 9 runs (3 to 15 atoms): 49 to 854 s each on 8 vCPUs (AMD EPYC, Intel Xeon)."]}